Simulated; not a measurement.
{"title": "Diffusion of K through NiAl, by Al vacancies", "series": ["Guests in NiAl, on the Al site", "K in intermetallic compounds, on a host atom's site"], "method": "Plane-wave PAW DFT in our DFT code, in a neutral periodic cell of the ideal crystal, of fixed size, at 0 K, with no zero-point energy or spin–orbit coupling. The learned potential PET-OMat-S 1.0 proposed starting structures, and gives none of the values. r²SCAN relaxed them with quicker settings: a 2×2×2 k-mesh, a smearing of 0.2 eV, coarser grids, larger cores for a host's late metals, and plane waves that fade out around 390 eV. r²SCAN's energies are single points at those structures, on a 6×6×6 mesh (interpolated from a coarser one) with that cutoff at 510 eV and a search for lower electronic and magnetic states, and are extrapolated from a smearing of 0.1 eV to none. PBEsol, RPBE and optB86b-vdW gave single points on the coarse mesh, with spin only where r²SCAN has moments and with those structures stretched to each one's own lattice, and take r²SCAN's correction for the mesh.", "search": "The potential found 10 forms and tried 66 paths between them. r²SCAN then made 16 relaxations, screened the saddles that could matter by single points, and made 2 climbing-image elastic bands, from bent starts. No saddle's vibrations were calculated. The search allows one vacancy, within 5.2 Å of the guest, and at most one host atom on a wrong site, so it leaves out clusters of vacancies. This is diffusion through the perfect lattice, while in a real film grain boundaries are often much faster.", "definitions": "The migration barrier is the highest saddle of the lowest path found on which the guest can travel without end, over the defect's lowest form. The pair has to travel as a whole, so the vacancy must also get round the guest, or leave it and come back. A binding energy is positive where the two attract. The activation energies are the highest saddle over the lone guest on its site, with and without the cost of making the vacancy, and hold at low temperature while few guests are paired. But where a vacancy costs less than the binding energy, most guests on these sites are paired in equilibrium, so the one with equilibrium vacancies counts from the pair, and equals the migration barrier. Clusters aren't allowed for. A guest that prefers another sort of site has to pay that difference too. A removed host atom goes to a reservoir at either of two limits. Each is where the host meets that pure element (face-centred cubic Ni; face-centred cubic Al) or, if that comes first, where the other element's vacancies cost nothing. Each method has its own limits, which are named as in r²SCAN. These are outer bounds, which ignore antisites, the host's other compounds and any that the guest would form. A relaxation volume is by how much the defect would swell a free crystal, and directions are on the conventional cell's three axes.", "known_errors": "Against measurements, the main method's activation energies with equilibrium vacancies, taken at a pure element's chemical potential or midway between the two and not at these records' narrower limits, were 51% off on average (2.25 eV, and at worst 101% too high, for Mo in MoSi₂) for 10 cases in TiC, ZrC, NbC, NiAl, MoSi₂, TiSi₂, CoSi₂ and TiN, and 9 were too high. That misses our mark for the values. The other functionals erred alike. The cell's size and the search's limits explain a part. The rest, which wasn't tested, is probably that real samples are off stoichiometry, and diffuse by clusters of defects or along boundaries. So diffusion in a real film may be many decades faster. The barrier wasn't checked apart from the other terms. In tests, a final mesh 1.6 times as dense moved 9 barriers by 0.01 eV on average (0.4% of their size, and 0.03 eV at most), and 21 vacancies' formation energies by 0.03 eV on average (1.4% of their size, and 0.13 eV at most). Cells of twice the size moved 14 barriers by 0.09 eV on average (3.0% of their size, and 0.39 eV at most), and 12 vacancies' formation energies by 0.07 eV on average (2.3% of their size, and 0.29 eV at most). VASP in our DFT code's place moved 7 barriers by 0.01 eV on average (0.3% of their size, and 0.02 eV at most), and 4 vacancies' formation energies by 0.01 eV on average (0.3% of their size, and 0.02 eV at most). The search can miss a lower path or form. Of 53 routes that a test searched again, twice as hard and with other potentials, 4 ended with a saddle or a resting form over 0.1 eV lower, and 2 with one that much higher, by up to 23% of the barrier. Binding energies are less sure in proportion. The denser mesh moved 7 of them by 0.03 eV on average (9% of their size, and 0.06 eV at most), and the larger cells moved 10 by 0.04 eV (10%, and 0.14 eV at most).", "host": {"name": "NiAl", "structure": "CsCl type", "space_group": "Pm-3m (221)", "r²SCAN lattice constants, Å": [2.864, 2.864, 2.864], "r²SCAN bulk modulus, GPa": 176, "supercell": "108 sites, at least 12.15 Å from their images", "formation energy, eV per atom": {"r²SCAN": -0.67, "PBEsol": -0.67, "RPBE": -0.64, "optB86b-vdW": -0.66}, "r²SCAN mean Bader charges, e": {"Ni": -1.94, "Al": 1.94}, "r²SCAN chemical potentials, in eV from the pure elements'": {"Ni-rich": {"Ni": 0.0, "Al": -1.35}, "Al-rich (where Ni vacancies cost nothing)": {"Ni": -1.06, "Al": -0.29}}}, "values": {"migration barrier, eV": {"r²SCAN": 2.68, "PBEsol": 2.52, "RPBE": 2.27, "optB86b-vdW": 2.32}, "vacancy's formation energy, eV": {"against pure Al": {"r²SCAN": 2.3, "PBEsol": 2.22, "RPBE": 2.09, "optB86b-vdW": 2.13}, "Ni-rich": {"r²SCAN": 0.96, "PBEsol": 0.88, "RPBE": 0.81, "optB86b-vdW": 0.82}, "Al-rich (where Ni vacancies cost nothing)": {"r²SCAN": 2.01, "PBEsol": 2.0, "RPBE": 1.86, "optB86b-vdW": 1.88}}, "activation energy with equilibrium vacancies, eV": {"Ni-rich": {"r²SCAN": 2.68, "PBEsol": 2.52, "RPBE": 2.27, "optB86b-vdW": 2.32}, "Al-rich (where Ni vacancies cost nothing)": {"r²SCAN": 3.62, "PBEsol": 3.58, "RPBE": 3.15, "optB86b-vdW": 3.27}}, "the lone vacancy": "It rebuilds itself, which gains 0.47 eV in r²SCAN with the quicker settings. Empty or shared site: Ni. An atom of Ni stands on a site of Al.", "binding energy of the lowest pair, eV": {"r²SCAN": 1.08, "PBEsol": 0.94, "RPBE": 0.98, "optB86b-vdW": 0.93}, "activation energy at a fixed concentration of vacancies, eV": {"r²SCAN": 1.6, "PBEsol": 1.58, "RPBE": 1.29, "optB86b-vdW": 1.39}, "the path's highest hop that moves the guest": {"in which": "an atom of Al moves 2.84 Å, an atom of Ni moves 2.37 Å and the guest moves 1.23 Å", "its top over the lowest pair, eV": {"r²SCAN": 2.68, "PBEsol": 2.52, "RPBE": 2.27, "optB86b-vdW": 2.32}}, "directions": "That barrier is for travel in all three dimensions.", "agreement": "r²SCAN, PBEsol, RPBE and optB86b-vdW put the migration barrier from 2.27 to 2.68 eV, a spread of 15% of r²SCAN's value."}, "rates": {"about": "Each is log₁₀ of a rate in s⁻¹, as ν exp(−E/kT) with that functional's energy. ν is 4.4 THz, the frequency in a sine-shaped well of the limiting hop's r²SCAN height, length and mass. That leaves out the entropy and the number of equivalent hops, which can add two or more decades, and an error of 0.1 eV is 0.75 decades at 400 °C.", "one pair's passages over the highest saddle": {"100 °C": {"r²SCAN": -23.6, "PBEsol": -21.4, "RPBE": -18.0, "optB86b-vdW": -18.7}, "400 °C": {"r²SCAN": -7.4, "PBEsol": -6.2, "RPBE": -4.4, "optB86b-vdW": -4.7}, "800 °C": {"r²SCAN": 0.1, "PBEsol": 0.8, "RPBE": 2.0, "optB86b-vdW": 1.7}}}, "the lowest form, in r²SCAN": {"form": "The guest is on a site of Al, 0.67 Å from its centre. Empty or shared site: Ni (1.9 Å from the guest). An atom of Ni (2.6 Å from the guest) stands on a site of Al.", "guest's nearest atoms' distances, Å": {"Ni": [2.56, 2.56, 2.59, 2.72, 2.78, 2.92, 2.92, 3.11], "Al": [2.81, 2.81, 3.2, 3.2]}, "guest's moment, μB": 0.0, "relaxation volume, Å³": 7.9, "atoms around the guest (x y z from it, Å)": "Ni -1.33 1.94 1.01; Ni 1.94 -1.33 1.01; Ni 0.34 0.35 2.55; Ni -1.23 -1.24 -2.09; Ni 1.84 1.84 0.98; Al -2.73 0.35 -0.58; Al 0.35 -2.73 -0.58; Ni 1.77 -1.21 -1.98; Ni -1.21 1.77 -1.98; Ni 1.72 1.73 -1.93; Al 0.28 3.15 -0.50; Al 3.15 0.28 -0.50; Al 0.28 0.28 -3.34; Al 0.27 -2.48 2.31; Al -2.48 0.27 2.31"}, "the highest saddle, in r²SCAN": {"on a hop in which": "an atom of Al moves 2.84 Å, an atom of Ni moves 2.37 Å and the guest moves 1.23 Å", "guest's nearest atoms' distances, Å": {"Ni": [2.55, 2.55, 2.64, 2.64, 2.76, 2.76, 2.79, 2.79], "Al": [2.91, 2.96, 2.96, 2.97, 2.99, 3.14]}, "guest's Bader charge, e": 0.5, "guest's Bader volume, Å³": 12.6, "guest's moment, μB": 0.0, "relaxation volume, Å³": 14.5, "atoms around the guest (x y z from it, Å)": "Ni -1.55 1.20 -1.63; Ni -1.55 1.20 1.63; Ni 1.66 1.13 1.71; Ni 1.66 1.16 -1.70; Ni -1.47 -1.79 -1.49; Ni -1.47 -1.79 1.49; Ni 1.56 -1.76 -1.50; Ni 1.56 -1.76 1.50; Al -2.90 -0.30 0.00; Al 0.05 -0.30 -2.94; Al 0.05 -0.30 2.95; Al 2.96 -0.22 0.00; Al 1.29 2.69 0.02; Al 0.06 -3.14 0.00"}, "path": {"about": "Energies here are r²SCAN's with the quicker settings, over form A, which is the lowest with the final ones. These hops can be repeated without end, and each round advances the guest by 2.03 Å along [0 1 1] on average.", "forms": {"A": {"energy, eV": 0.0, "form": "The guest is on a site of Al, 0.67 Å from its centre. Empty or shared site: Ni (1.9 Å from the guest). An atom of Ni (2.6 Å from the guest) stands on a site of Al."}, "B": {"energy, eV": 0.24, "form": "The guest lies off the sites, 1.43 Å from the nearest. Empty sites: Al (1.4 Å from the guest), Al (1.4 Å from the guest)."}, "C": {"energy, eV": 0.41, "form": "The guest is on a site of Al, 0.45 Å from its centre. Empty or shared site: Ni (2.0 Å from the guest). An atom of Ni (3.6 Å from the guest) stands on a site of Al."}}, "hops": [{"from": "A", "to": "B", "in which": "an atom of Ni moves 3.01 Å", "top, eV": 1.94}, {"from": "B", "to": "C", "in which": "an atom of Al moves 2.84 Å, an atom of Ni moves 2.37 Å and the guest moves 1.23 Å", "top, eV": 2.64}, {"from": "C", "to": "B", "in which": "an atom of Al moves 2.84 Å, an atom of Ni moves 2.37 Å and the guest moves 1.23 Å", "top, eV": 2.64}, {"from": "B", "to": "A", "in which": "an atom of Ni moves 3.01 Å", "top, eV": 1.94}]}, "run_times": ["r²SCAN relaxation of the perfect supercell, in our DFT code (108 atoms): 32 s on 16 vCPUs (AMD EPYC).", "r²SCAN single points at the full cutoff, on the fine mesh with a search for lower electronic states, and on the coarse mesh, in our DFT code, 2 runs (107 to 108 atoms): 1,017 to 1,209 s each on 16 vCPUs (AMD EPYC).", "single points in PBEsol, RPBE, optB86b-vdW, in our DFT code, 2 runs (107 to 108 atoms): 93 to 97 s each on 8 vCPUs (AMD EPYC).", "relaxations of a reference crystal or molecule in each functional, in our DFT code, 8 runs (1 to 2 atoms): 6 to 23 s each on 8 vCPUs (AMD EPYC, Intel Xeon).", "a search for forms and paths with the learned potential PET-OMat-S 1.0, which only proposes structures (107 atoms): 629 s on 8 vCPUs (AMD EPYC).", "a stretch of the search for the lowest path, which is many r²SCAN relaxations and elastic bands, in our DFT code (107 atoms): 67 s on one H100.", "r²SCAN single points at the full cutoff, on the fine mesh with a search for lower electronic states, and on the coarse mesh, in our DFT code, 3 runs (107 to 108 atoms): 46 to 49 s each on one H100.", "single points in PBEsol, RPBE, optB86b-vdW, in our DFT code, 2 runs (107 to 108 atoms): 10 to 15 s each on one H100.", "a search for single sites' forms with the learned potential PET-OMat-S 1.0, which only proposes structures, 2 runs (107 to 108 atoms): 41 to 195 s each on 4 vCPUs (AMD EPYC).", "r²SCAN relaxations of one site, in our DFT code, 2 runs (107 to 108 atoms): 54 to 61 s each on 8 vCPUs (AMD EPYC, Intel Xeon 6975P-C)."]}